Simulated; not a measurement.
{"formula": "Cd4ZnTe5", "space_group": "R3m", "property": "point defect", "of": {"defect": "In on Cd's site", "site": ["Cd", "3a", 0, 0, 0.1969]}, "method": {"name": "DD-RSH-CAM supercell at one k-point, with the atoms held where r²SCAN+rVV10 left them after a search in PBEsol, and corrected for its size", "program": "VASP 6.6.1, with our DFT code for the band gap and the permittivities, and pydefect 0.10.1 for the correction", "known_error": "Seventeen donors' levels were 0.19 eV from measured ones on average, but the six deeper than 0.1 eV were 0.4 off and the worst 1.7."}, "notes": ["Charges from +1 to −3 were calculated, in a supercell of 70 atoms whose images lie 12.0 Å apart. There, at one mean-value k-point, away from Γ, VASP relaxed 23 defect structures with PBEsol, and then, with r²SCAN+rVV10, the best at each charge that the defect held. A relaxation stops, often at its first step in the second functional, once it is predicted to gain under 4 meV more in the first or 8 meV in the second, and that gain is counted. One that runs out of steps may have up to 50 meV left. The size correction (after Kumagai and Oba) uses a static permittivity of 10.5 to 10.7 by axis. Of three sites it is on the one that is lowest at a charge of +1, by 0.03 and 0.03 eV in PBEsol. Its other charges were started only there, and on another site its levels may differ. Of the four sites that Cd has, only three were calculated.", "Only the nearest neighbours are listed, so longer bonds may be left out.", "A shallow level's depth isn't the hybrid's own, since the model takes its mass and permittivity from the study in r²SCAN.", "The remaining notes are on the crystal's structure and ground state.", "Without spin–orbit coupling, a narrow gap in r²SCAN+rVV10 of a compound of Sb, Te, Hg or Tl can be too wide as well as too narrow.", "With spin–orbit coupling a gap in r²SCAN+rVV10 is usually too narrow, so it needn't be nearer the real one than the gap without."], "structure": {"cell": {"a": 4.543, "c": 55.94}, "sites": [["Cd", "3a", 0, 0, 0], ["Cd", "3a", 0, 0, 0.1969], ["Cd", "3a", 0, 0, 0.4015], ["Cd", "3a", 0, 0, 0.5985], ["Zn", "3a", 0, 0, 0.7997], ["Te", "3a", 0, 0, 0.1465], ["Te", "3a", 0, 0, 0.3512], ["Te", "3a", 0, 0, 0.5482], ["Te", "3a", 0, 0, 0.7526], ["Te", "3a", 0, 0, 0.9497]], "relaxed_in": "r²SCAN+rVV10", "starting_structure": "a calculated one from the Alexandria database"}, "values": {"host_band_gap_eV": 1.98, "stable_charges": [1, 0], "transition_levels": [{"charges": "+1/0", "above_valence_band_eV": 1.97, "below_conduction_band_eV": 0.01, "kind": "shallow donor"}]}, "ground_state": {"method": "r²SCAN+rVV10", "program": "our DFT code", "energy_above_hull_meV_per_atom": 14, "magnetic_order": "none"}, "notes_on_the_results": {"notes": ["VASP then ran DD-RSH-CAM on three of the defect's structures and on the perfect cell, with the atoms held. Those are the states that were stable in r²SCAN or might become so, and the hybrid hasn't tested any other charge. The valence-band top is the perfect cell's highest level, moved by r²SCAN's step from its k-point to the true top, and the gap of 2.0 eV is DD-RSH-CAM's by our DFT code. These values leave out spin–orbit coupling, which narrows the ground state's gap by 0.26 eV. DD-RSH-CAM's share of exact exchange falls from 100% at short range to 13% at long range, which is the inverse of the crystal's electronic permittivity, and is half way between at 0.4 Å.", "As the Fermi level rises through the gap, the defect's charge goes from +1 to 0. (+1/0) is shallow: no deeper state of its electron was found, and a hydrogen-like model with a calculated band mass of 0.12 free-electron masses binds it by roughly 0.014 eV. No negative state was found to be stable in the gap (though the crossing (+1/−1) lies only 0.09 eV inside the conduction band).", "Counting from the valence-band top, the study from r²SCAN+rVV10's energies, in HSE06's gap of 1.6 eV, has (+1/0) shallow, about 0.014 eV from the conduction-band bottom by a hydrogen-like model.", "At a charge of +1, it has 4 Te at 2.80 Å, where Cd had 4 Te at 2.81 Å."]}, "run_times": {"this_property": ["Our DFT code, r²SCAN DFPT permittivity and Born charges with their ground state (10 atoms, 100 k-points, 200-point k-mesh for the density and further k-points of its own for the field's response): 7.3 min on 4 vCPUs (Intel Xeon 6975P-C).", "Our DFT code, RPA@r²SCAN dielectric matrix at one q-point with its ground state (10 atoms, 4 k-points, 1,390 empty bands, 150 eV screening cutoff): 40 s on 16 vCPUs (AMD EPYC).", "Our DFT code, DD-RSH-CAM single point (10 atoms, 49 k-points): 84 s on 16 vCPUs (AMD EPYC).", "Our DFT code, r²SCAN single point, 2 runs (10 atoms): 5 s (25 k-points) and 25 s (128 k-points) on 4 vCPUs.", "Our DFT code, r²SCAN single point with band energies (10 atoms, 25 k-points, bands at 35 k-points): 5 s on 16 vCPUs (AMD EPYC).", "Our DFT code, r²SCAN single point with band energies, 2 runs (10 atoms): 9 s (64 k-points, bands at 4 k-points) and 12 s (25 k-points, bands at 7 k-points) on 4 vCPUs (Intel Xeon 6975P-C).", "Our DFT code, HSE06 single point with band energies (10 atoms, 49 k-points, bands at 1 k-point): 85 s on 16 vCPUs (AMD EPYC).", "Our DFT code, r²SCAN DFPT Γ-point phonons, permittivity and Born charges with their ground state (10 atoms, 100 k-points, 200-point k-mesh for the density and further k-points of its own for the field's response): 9 s on one H100 GPU.", "pydefect, finite-size charge corrections, 32 runs: 2 to 6 s each on 4 vCPUs, summing to 89 s.", "Its runs, timed or not, include those on the perfect crystal, and the semilocal search for the defect's structures."]}}